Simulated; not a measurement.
{"formula": "SrZn2N2", "space_group": "P-3m1", "property": "elastic stiffness", "method": {"name": "r²SCAN, from the stresses under strains of about 1% with the atoms relaxed, at 0 K", "program": "dft", "known_error": "In our tests of r²SCAN on semiconductors and insulators without moments, the bulk modulus was typically 6% from the measured one (167 crystals), and the shear modulus 4%, mostly too high (57)."}, "notes": ["The constants are the independent ones, in Voigt's notation, with x along a and y in the plane of a and b.", "The first three moduli are a polycrystal's, as Hill's means of Reuss's and Voigt's bounds, and they give the sound speeds and the Debye temperature. The hydrostatic bulk modulus is a single crystal's, in the limit of zero pressure. The minimum conductivity is Cahill's estimate of what vibrations alone would carry in the same solid fully disordered, at high temperature, and isn't the crystal's.", "An elastically stable crystal can still have unstable vibrations."], "caution": "The crystal's structure or ground state is in some doubt; see the notes after the results.", "structure": {"cell": {"a": 3.528, "c": 6.224}, "sites": [["Sr", "1a", 0, 0, 0], ["Zn", "2d", "1/3", "2/3", 0.3714], ["N", "2d", "1/3", "2/3", 0.7232]], "relaxed_in": "r²SCAN", "starting_structure": "a calculated one from the Materials Project"}, "values": {"bulk_modulus_GPa": 122, "shear_modulus_GPa": 83.1, "young_modulus_GPa": 203, "poisson_ratio": 0.22, "elastically_stable": true, "elastic_constants_GPa": {"C11": 225, "C12": 55.8, "C13": 75.2, "C33": 238, "C44": 86.1, "C14": -6.8}, "density_g_per_cm3": 6.1, "hydrostatic_bulk_modulus_GPa": 122, "bulk_modulus_bounds_GPa": [122, 122], "shear_modulus_bounds_GPa": [82.8, 83.5], "universal_anisotropy_index": 0.04, "bulk_over_shear_modulus": 1.47, "young_moduli_along_x_y_z_GPa": [195, 195, 197], "linear_compressibilities_along_x_y_z_per_TPa": [2.93, 2.93, 2.35], "longitudinal_sound_speed_km_per_s": 6.18, "transverse_sound_speed_km_per_s": 3.69, "mean_sound_speed_km_per_s": 4.09, "debye_temperature_K": 512, "minimum_lattice_thermal_conductivity_W_per_m_K": 1.3}, "ground_state": {"method": "r²SCAN", "program": "dft", "energy_above_hull_meV_per_atom": 0, "magnetic_order": "none"}, "notes_on_the_results": {"notes": ["The remaining notes are on the crystal's structure and ground state.", "Learned potentials relaxed some other structures of this formula and put them higher, and DFT didn't calculate them, so one may still be lower.", "At its size, the gap in r²SCAN is typically 20 to 40% too narrow, by our tests, and can be under half the real one."]}, "run_times": {"this_property": ["r²SCAN relaxation in a fixed cell for the elastic constants, 3 runs (5 atoms, 972 k-points): from 17 s to 26 s (both of those: 4 steps) on 4 vCPUs (Intel Xeon 6975P-C), summing to 63 s.", "r²SCAN relaxation in a fixed cell for the elastic constants (5 atoms, 972 k-points, 3 steps): 9 s on 16 vCPUs (AMD EPYC).", "Together these used 6.6 vCPU-minutes."]}}